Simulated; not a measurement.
{"formula": "Ti4SiC2Sb", "space_group": "P-6m2", "property": "plasma frequency and Fermi velocity", "method": {"name": "r²SCAN", "program": "The DFT code and BoltzTraP2 26.3.1", "known_error": "In our tests on 28 metals, its plasma frequencies missed the measured ones by 13% in the median and were mostly too high, most of all in the magnets Fe and FeSn, at 1.7 and 2.6 times the measured."}, "notes": ["BoltzTraP2 interpolated the bands from 340 irreducible k-points. The sums over the Fermi surface are at 300 K, without spin–orbit coupling. The plasma frequency is Drude's, unscreened. All electrons are taken to have one mean free path λ, which isn't calculated. Correlations that make electrons heavier are left out."], "structure": {"cell": {"a": 3.141, "c": 12.996}, "sites": [["Ti", "2g", 0, 0, 0.3276], ["Ti", "2h", "1/3", "2/3", 0.1528], ["Si", "1a", 0, 0, 0], ["C", "2i", "2/3", "1/3", 0.2419], ["Sb", "1d", "1/3", "2/3", 0.5]], "relaxed_in": "r²SCAN", "starting_structure": "a calculated one from the Open Quantum Materials Database"}, "values": {"plasma_frequency_eV": 4.85, "rms_fermi_velocity_1e5_m_per_s": 5.18, "resistivity_times_mean_free_path_1e-16_ohm_m2": 11.3, "lowest_plasma_frequency_eV": 3.47, "highest_plasma_frequency_eV": 5.41, "resistivity_times_mean_free_path_along_best_axis_1e-16_ohm_m2": 9.24, "resistivity_times_mean_free_path_along_worst_axis_1e-16_ohm_m2": 20.0}, "ground_state": {"method": "r²SCAN", "program": "dft", "energy_above_hull_meV_per_atom": 49, "magnetic_order": "none"}, "notes_on_the_results": {"notes": ["The plasma frequency is 5.41 eV in the ab plane and 3.47 along c, with a root mean square of 4.85. On their own k-mesh, these sums have 0.47 states per eV and atom at the Fermi level.", "The resistivity times λ is 9.24 × 10⁻¹⁶ Ω m² in the ab plane and 20.0 along c, with a harmonic mean of 11.3."]}, "run_times": {"this_property": ["r²SCAN single point with band energies, 2 runs (8 atoms, 441 k-points): 14 s (bands at 81 k-points) and 19 s (bands at 144 k-points) on 4 vCPUs (AMD EPYC).", "r²SCAN single point with band energies, 3 runs (8 atoms, 441 k-points): from 12 s (bands at 340 k-points) to 14 s (bands at 320 k-points) on 16 vCPUs (AMD EPYC), summing to 39 s.", "BoltzTraP2, band interpolation and Boltzmann transport, 3 runs (8 atoms, 7 bands): from 6 s (81 irreducible k-points) to 8 s (340 irreducible k-points) on 4 vCPUs (Intel Xeon), summing to 21 s.", "Together these used 14 vCPU-minutes."]}}